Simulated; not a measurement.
{"formula": "BaGa2B2O7", "space_group": "Cmcm", "property": "orbital make-up of the electronic states", "method": {"name": "r²SCAN, with Löwdin's projections of the states", "program": "our DFT code", "known_error": "In our tests on 61 crystals, our DFT code and VASP agreed within 0.05 eV on a centre and 1 point on a share nine times in ten, but another choice of orbitals often changes a share by 10 to 60% of itself, and typically moves a centre by 0.1 eV, or by 0.3 for an early metal's d and 0.7 for a metal's p."}, "notes": ["Our DFT code projects the states on free atoms' orbitals, made orthogonal by Löwdin's method, and our own script averages over energy, so counts and shares are approximate.", "A shell's centre is the mean energy of the middle 80% of its filled states, over all its element's atoms, and its marks are the means around their 10% and 90% points. Its count includes its share of the bonds, so a formally empty shell has one too.", "What a shell has below the lowest energy that is counted, as in the 2s bands of N, O and F, is left out, so its count can be short.", "Energies are from the valence-band top, and states are counted down to −12 eV, or −17 for Ba 5p and Ga 4s. A shell may have gaps between its marks, so its centre is a mean and needn't be a level. Weight in a distant band can pull a mark far out, and the centre too.", "The shares of the highest filled and the lowest empty state are means over any states that are degenerate with them. Those within 0.3 eV can differ, since a flatter band nearby can outweigh that state.", "The empty d shell of Ba is projected on for the shares, and not for the counts.", "The d shell of Ba is wide enough to take in part of the neighbours' states, so its weight in the filled states can be too high.", "These states are calculated without spin–orbit coupling, which would split Ba 5p.", "The remaining notes are on the crystal's structure and ground state.", "The gap in r²SCAN is typically 20 to 30% too narrow, by our tests."], "caution": "Some of these results are doubtful; see the notes after them.", "values": {"filled_shells": {"Ba 5p": {"electrons_per_atom": 5.9, "centre_eV": -9.86, "lower_mark_eV": -10.0, "upper_mark_eV": -8.7}, "Ga 4s": {"electrons_per_atom": 0.5, "centre_eV": -5.41, "lower_mark_eV": -6.8, "upper_mark_eV": -2.8}, "Ga 4p": {"electrons_per_atom": 0.8, "centre_eV": -3.26, "lower_mark_eV": -6.6, "upper_mark_eV": -1.3}, "B 2p": {"electrons_per_atom": 1.1, "centre_eV": -4.51, "lower_mark_eV": -7.5, "upper_mark_eV": -2.2}, "O 2p": {"electrons_per_atom": 5.0, "centre_eV": -2.29, "lower_mark_eV": -6.1, "upper_mark_eV": -0.4}}, "shares_within_0.3_eV_of_the_valence_band_top_percent": {"O 2p": 94, "Ba 5d": 1, "the rest": 4}, "shares_within_0.3_eV_of_the_conduction_band_bottom_percent": {"Ga 4s": 26, "O 2p": 8, "Ba 5d": 2, "Ga 4p": 1, "the rest": 63}, "shares_of_the_highest_filled_state_percent": {"O 2p": 95, "Ba 5d": 1, "the rest": 4}, "shares_of_the_lowest_empty_state_percent": {"Ga 4s": 25, "O 2p": 6, "Ba 5d": 2, "the rest": 67}}, "structure": {"cell": {"a": 11.707, "b": 8.73, "c": 5.81}, "sites": [["Ba", "4c", 0, 0.195, 0.25], ["Ga", "8g", 0.2085, 0.9191, 0.25], ["B", "8g", 0.1114, 0.6068, 0.25], ["O", "4c", 0, 0.6662, 0.25], ["O", "8e", 0.1336, 0, 0], ["O", "8g", 0.1336, 0.4531, 0.25], ["O", "8g", 0.1989, 0.7083, 0.25]], "relaxed_in": "r²SCAN", "starting_structure": "a measured one from the Crystallography Open Database"}, "ground_state": {"method": "r²SCAN", "program": "our DFT code", "energy_above_hull_meV_per_atom": 0, "magnetic_order": "none"}, "notes_on_the_results": {"notes": ["The highest energy at which Ba 5p holds most of the states is −9.70 eV, and the next band begins 1.55 eV above that.", "The rest of the states lies in shells that aren't named, such as most elements' outer s, or in no orbital, as between the atoms. At the conduction-band bottom it is so large that the named shells are a poor description. Most metals' empty p shells aren't projected on, so their neighbours' counts and shares take in part of that weight."]}, "run_times": {"this_property": ["Our DFT code, r²SCAN single point with density of states, 2 runs (24 atoms, 80 k-points, 640-point k-mesh for the density of states): 26 to 28 s each on 16 vCPUs (AMD EPYC).", "Of these, the runs added for the analysis of the shells used 6.9 vCPU-minutes.", "Of these, the runs added for the analysis of the band edges used 7.5 vCPU-minutes."]}}